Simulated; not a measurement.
{"formula": "Rb2CuScBr6", "space_group": "Fm-3m", "property": "refractive index and optical absorption", "method": {"name": "r²SCAN+rVV10 by independent particles, moved to HSE06's gap, without excitons, local fields, phonons or spin–orbit coupling", "program": "dft", "known_error": "In our tests on 54 crystals with direct gaps over 1.2 eV, it missed the refractive index measured below the gap by 3% on average, while Abbe numbers were about a quarter too high, and absorption near the edge was often only half the measured."}, "notes": ["The onsets share the error of HSE06's gap. In our tests on 80 compounds of Cu or Ag, HSE06 missed the measured gap by 0.35 eV on average, and was usually too narrow.", "The remaining notes are on the crystal's structure and ground state.", "r²SCAN binds monovalent Cu in halides too weakly against divalent Cu and the metal, by 0.3 to 0.5 eV for each Cu atom in our tests against measurement. So it makes the real CuCl, CuBr and CuI unstable, and halides with less Cu too stable.", "r²SCAN+rVV10 puts Cu's and Ag's filled d levels too high, so such a compound's gap is typically 1 to 2 eV too narrow, and can close."], "values": {"refractive_index_at_long_wavelengths": 1.93, "electronic_permittivity": 3.71, "refractive_index_at_589_nm": 1.99, "abbe_number": 18, "onset_of_direct_absorption_at_1_per_μm_eV": 3.58, "onset_above_band_gap_eV": 0.08, "onset_of_direct_absorption_at_10_per_μm_eV": 3.68, "direct_absorption_at_589_nm_per_μm": 0, "efficiency_of_an_ideal_solar_cell_0.5_μm_thick_by_direct_absorption_percent": 0.9}, "structure": {"cell": {"a": 10.541}, "sites": [["Rb", "8c", 0.25, 0.25, 0.25], ["Cu", "4a", 0, 0, 0], ["Sc", "4b", 0.5, 0.5, 0.5], ["Br", "24e", 0.2495, 0, 0]], "relaxed_in": "r²SCAN+rVV10", "starting_structure": "a calculated one from the Open Quantum Materials Database"}, "ground_state": {"method": "r²SCAN+rVV10", "program": "dft", "energy_above_hull_meV_per_atom": 36, "magnetic_order": "none"}, "notes_on_the_results": {"notes": ["Every transition is moved up by 1.51 eV, which makes the least direct gap 3.58 eV, as in HSE06. The band gap in HSE06 is 3.50 eV, and without phonons nothing is absorbed between the two.", "The transition across r²SCAN+rVV10's least direct gap, at L, is weak: its Kane energy 2|p|²/m is 0.17 eV, as a mean over polarisations. That is summed over the 2 transitions within about 0.03 eV of the lowest. The first transition at that point whose mean Kane energy is 1 eV or more lies 1.20 eV higher. But absorption is strong just above that gap, so the transition across the least direct gap doesn't describe the edge.", "Up to 11 eV, the mean ε₂, smoothed by 0.1 eV, has 6 peaks, of which the lowest in energy and the most prominent are 0.80 at 3.7 eV, 3.5 at 4.4 eV, 4.9 at 5.8 eV and 5.0 at 9.9 eV."]}, "run_times": {"this_property": ["HSE06 single point with band energies (10 atoms, 3×3×3 k-mesh, bands at 3 k-points): 12 s on 16 vCPUs (Intel Xeon).", "r²SCAN+rVV10 single point with independent-particle optics (10 atoms, 4×4×4 k-mesh, 102 bands, k·p interpolation between the k-points): 44 s on 4 vCPUs (Intel Xeon).", "r²SCAN+rVV10 single point with independent-particle optics (10 atoms, 4×4×4 k-mesh, 1 k-point for the optics, 25 empty bands): 25 s on 4 vCPUs (Intel Xeon).", "Together these used 7.8 vCPU-minutes."]}}